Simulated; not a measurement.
{"formula": "K4Al2Nb11O20F", "space_group": "I4/mmm", "property": "relaxed structure and formation energy", "method": {"name": "r²SCAN", "program": "dft", "known_error": "On oxides and halides in our tests, it missed measured formation enthalpies by 0.07 eV per atom and volumes by 1% on average. Its competing phases and elements may have used any of our builds. Put on one zero, their energies agreed within 0.13 meV per atom in nine of ten, but about one magnetic run in fifty ended in another state."}, "notes": ["A learned potential took the relaxation's first steps, and DFT finished it. No distortion of lower symmetry was looked for, except any that an order of spins or orbitals brings, so the crystal may be unstable against one.", "The hull is built from a list of measured and predicted phases of these elements, in the same method. Most of those were relaxed by a learned potential and then loosely by DFT, which in a few left the potential's cell as it was.", "In our tests the cohesive energies of 22 transition metals missed by 0.4 eV per atom on average, and a compound carries its elements' errors in proportion.", "A label such as Nb1 counts that element's sites, in the structure's order.", "Our list of phases has no other structure of this formula, so none was compared."], "structure": {"cell": {"a": 8.799, "c": 12.672}, "sites": [["K", "8i", 0.3082, 0, 0], ["Al", "4d", 0, 0.5, 0.25], ["Nb", "2b", 0, 0, 0.5], ["Nb", "4e", 0, 0, 0.1844], ["Nb", "16m", 0.1616, 0.1616, 0.3377], ["O", "8h", 0.3299, 0.3299, 0], ["O", "16m", 0.1655, 0.1655, 0.1748], ["O", "16n", 0, 0.339, 0.3342], ["F", "2a", 0, 0, 0]], "relaxed_in": "r²SCAN", "before_relaxation": {"source": "a calculated one from the Materials Project", "space_group": "I4/mmm", "cell": {"a": 8.908, "c": 12.837}, "sites": [["K", "8i", 0.3075, 0, 0], ["Al", "4d", 0, 0.5, 0.25], ["Nb", "2b", 0, 0, 0.5], ["Nb", "4e", 0, 0, 0.1847], ["Nb", "16m", 0.1614, 0.1614, 0.3375], ["O", "8h", 0.3303, 0.3303, 0], ["O", "16m", 0.1654, 0.1654, 0.1748], ["O", "16n", 0, 0.3391, 0.3337], ["F", "2a", 0, 0, 0]]}}, "values": {"formation_energy_eV_per_atom": -2.678, "energy_above_hull_meV_per_atom": 0, "cohesive_energy_eV_per_atom": 6.34, "band_gap_eV": 0.74, "gap_is_direct": false, "least_direct_gap_eV": 0.79, "density_g_per_cm3": 5.32, "volume_Å3_per_atom": 12.91, "magnetic_order": "none", "dimensions_of_bonding": 3, "is_polar": false, "nearest_neighbours_Å": {"Al–O": 1.77, "Nb–O": 2.06, "Nb–F": 2.34, "K–F": 2.71}, "neighbours": {"K": "1 F at 2.71 Å and 10 O (2 at 2.91, 4 at 2.93 and 4 at 3.04 Å)", "Al": "4 O at 1.77 Å [AlO₄ tetrahedron]", "Nb1": "4 O at 2.12 Å and 8 Nb at 2.88 Å", "Nb2": "4 O at 2.06 Å, 1 F at 2.34 Å and 4 Nb at 2.80 Å [NbO₄F square pyramid]", "Nb3": "5 O (2 at 2.06, 2 at 2.11 and 1 at 2.16 Å) and 4 Nb (1 at 2.80, 2 at 2.84 and 1 at 2.88 Å) [NbO₅ square pyramid]", "O1 and O2": "3 Nb at 2.06 to 2.16 Å and 2 K at 2.91 to 2.93 Å", "O3": "1 Al at 1.77 Å, 2 Nb at 2.11 Å and 2 K at 3.04 Å", "F": "2 Nb at 2.34 Å (180° apart) and 4 K at 2.71 Å"}, "shortest_distances_of_other_pairs_Å": {"K–K": 3.38, "Al–Nb": 3.48, "K–Nb": 3.58, "K–Al": 3.59}, "lowest_mixture_of_other_formulas": [{"formula": "KNb7O9", "space_group": "P4/mmm", "share_of_atoms": 0.597, "formation_energy_eV_per_atom": -2.398, "structure_is_from": "our own calculations"}, {"formula": "KAl11O17", "space_group": "P6_3/mmc", "share_of_atoms": 0.135, "formation_energy_eV_per_atom": -3.251, "structure_is_from": "the Materials Project"}, {"formula": "KNbO3", "space_group": "R3m", "share_of_atoms": 0.134, "formation_energy_eV_per_atom": -2.777, "structure_is_from": "the Materials Project"}, {"formula": "K2NbO3F", "space_group": "I4mm", "share_of_atoms": 0.119, "formation_energy_eV_per_atom": -2.825, "structure_is_from": "the Materials Project"}, {"formula": "K3AlF6", "space_group": "I4/m", "share_of_atoms": 0.015, "formation_energy_eV_per_atom": -3.439, "structure_is_from": "the Materials Project"}], "energy_above_that_mixture_meV_per_atom": -47}, "measured": ["Measured: volume 12.83 Å³/atom (diffraction)."], "notes_on_the_results": {"notes": ["Through its 4 O, Al shares corners with 8 Nb. Through its 4 O, Nb1 shares corners with 8 Nb (Nb–O–Nb 87°). Through its 4 O and 1 F, Nb2 shares corners with 9 Nb (Nb–O/F–Nb 85 to 180°). Through its 5 O, Nb3 shares an edge with 1 Nb, and corners with 2 Al and 6 Nb (Nb–O–Nb 85 to 179°). That count leaves out K.", "The formation energy is relative to bcc K, fcc Al, bcc Nb, O₂ molecules and F₂ molecules.", "The relaxed crystal is itself among the listed phases, one from the Materials Project, and the Materials Project or the COD lists a sample in its space group.", "No lower state came from starting with parallel or opposed spins.", "The band gap is indirect, from a point near k = (0.41, 0, 0) to the zone-boundary point k = (0.5, 0.5, 0). The least direct gap lies at a point near k = (0.39, 0.28, 0). Here k is in the reciprocal axes of the conventional cell.", "At its size, the gap in r²SCAN is typically 20 to 40% too narrow, by our tests, and can be under half the real one."]}, "run_times": {"relaxation_and_ground_state": ["The learned potential PET-MAD, first guess at the structure, which DFT may not use (38 atoms): 11 s on 4 vCPUs (Intel Xeon).", "r²SCAN single point, 2 runs (38 atoms, 3×3×3 k-mesh): 20 s (light settings) and 29 s (spin-polarised) on 4 vCPUs (AMD EPYC).", "r²SCAN single point, 3 runs (38 atoms): from 11 s (75 k-points) to 16 s (3×3×3 k-mesh, spin-polarised, light settings) on 16 vCPUs (AMD EPYC), summing to 41 s.", "r²SCAN relaxation (38 atoms, 75 k-points, 6 steps): 17 s on 16 vCPUs (AMD EPYC).", "r²SCAN single point with band energies, 3 runs (38 atoms, 75 k-points): from 12 s (bands at 18 k-points) to 17 s (bands at 36 k-points) on 16 vCPUs (AMD EPYC), summing to 41 s.", "Together these used 30 vCPU-minutes."]}}